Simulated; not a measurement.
{"formula": "LaOF", "space_group": "R-3m", "property": "point defect", "of": {"defect": "interstitial H"}, "method": {"name": "DD-RSH-CAM supercell at one k-point, with the atoms held where r²SCAN left them after a search in PBEsol, and corrected for its size", "program": "VASP 6.6.1, with our DFT code for the band gap and the permittivities, and pydefect 0.10.1 for the correction", "known_error": "Hydrogen's levels were 0.13 eV from measured ones on average in eight semiconductors, though in wide gaps it came out deep where a shallow state is also seen."}, "notes": ["Charges from +1 to −1 were calculated, in a supercell of 66 atoms whose images lie 10.7 Å apart. There, at one mean-value k-point, away from Γ, VASP relaxed eleven defect structures with PBEsol, and then, with r²SCAN, the best at each charge that the defect held. A relaxation stops, often at its first step in the second functional, once it is predicted to gain under 4 meV more in the first or 8 meV in the second, and that gain is counted. One that runs out of steps may have up to 50 meV left. The size correction (after Kumagai and Oba) uses a static permittivity of 12.7 to 14.7 by axis.", "Only its likeliest places were calculated, so a lower one may have been missed. Only the nearest neighbours are listed, so longer bonds may be left out.", "In our tests on nine oxides of Zn, Cd or main-group metals, DD-RSH-CAM's gap was always wider than the measured one, by 0.7 eV on average. So this gap may be too wide, and levels may lie nearer one edge or both than is given.", "The remaining notes are on the crystal's structure and ground state.", "The gap in r²SCAN is typically 20 to 30% too narrow, by our tests."], "caution": "Some of these results are doubtful; see the notes after them.", "values": {"host_band_gap_eV": 7.54, "stable_charges": [1, -1], "transition_levels": [{"charges": "+1/-1", "above_valence_band_eV": 4.6, "below_conduction_band_eV": 2.93}]}, "structure": {"cell": {"a": 4.049, "c": 20.224}, "sites": [["La", "6c", 0, 0, 0.2419], ["O", "6c", 0, 0, 0.1228], ["F", "6c", 0, 0, 0.3706]], "relaxed_in": "r²SCAN", "starting_structure": "a calculated one from the Materials Project"}, "ground_state": {"method": "r²SCAN", "program": "our DFT code", "energy_above_hull_meV_per_atom": 0, "magnetic_order": "none"}, "notes_on_the_results": {"notes": ["VASP then ran DD-RSH-CAM on three of the defect's structures and on the perfect cell, with the atoms held. Those are the states that were stable in r²SCAN or might become so, and the hybrid hasn't tested any other charge. The valence-band top is the perfect cell's highest level, moved by r²SCAN's step from its k-point to the true top, and the gap of 7.5 eV is DD-RSH-CAM's by our DFT code. DD-RSH-CAM's share of exact exchange falls from 100% at short range to 29% at long range, which is the inverse of the crystal's electronic permittivity, and is half way between at 0.3 Å.", "As the Fermi level rises through the gap, the defect's charge goes from +1 to −1. (+1/−1) lies 4.60 eV above the valence-band top and 2.93 eV below the conduction-band bottom. It takes more than one electron at once (negative U), and there the charge 0 lies 1.52 eV higher.", "Counting from the valence-band top, the study from r²SCAN's energies, in HSE06's gap of 5.9 eV, has (+1/−1) at 3.32 eV. That puts (+1/−1) 2.53 eV below HSE06's conduction-band bottom.", "At a charge of +1, it has 1 O at 0.97 Å. At a charge of −1, it has 6 O at 2.60 Å, 2 F at 2.69 Å and 6 La at 2.70 Å.", "Much of the conduction-band bottom lies on La, whose 4f levels r²SCAN misplaces, so the defect's levels are less sure than usual."]}, "run_times": {"this_property": ["Our DFT code, r²SCAN DFPT permittivity and Born charges with their ground state (6 atoms, 108 k-points, further k-points of its own for the field's response): 14 s on 4 vCPUs (AMD EPYC).", "Our DFT code, RPA@r²SCAN dielectric matrix at one q-point with its ground state (6 atoms, 4 k-points, 859 empty bands, 150 eV screening cutoff): 8 s on 4 vCPUs (AMD EPYC).", "Our DFT code, DD-RSH-CAM single point (6 atoms, 64 k-points): 13 s on 16 vCPUs (AMD EPYC).", "Our DFT code, DD-RSH-CAM's screened stand-in single point with band energies (6 atoms, 64 k-points, bands at 1 k-point): 21 s on 16 vCPUs (AMD EPYC).", "Our DFT code, r²SCAN single point (6 atoms, 108 k-points): 5 s on 4 vCPUs (AMD EPYC).", "Our DFT code, HSE06 single point with band energies (6 atoms, 64 k-points, bands at 1 k-point): 16 s on 16 vCPUs (AMD EPYC).", "Our DFT code, r²SCAN single point with band energies (6 atoms, 196 k-points, bands at 4 k-points): 5 s on 4 vCPUs (AMD EPYC).", "Our DFT code, r²SCAN DFPT Γ-point phonons, permittivity and Born charges with their ground state (6 atoms, 108 k-points, further k-points of its own for the field's response): 23 s on 4 vCPUs (AMD EPYC).", "pydefect, finite-size charge corrections, 13 runs: 2 to 3 s each on 4 vCPUs, summing to 30 s.", "Its runs, timed or not, include those on the perfect crystal, and the semilocal search for the defect's structures."]}}